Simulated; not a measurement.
{"title": "Electromigration barriers: the Si vacancy on Pd2Si(11-21)", "crystal": {"formula": "Pd2Si", "structure": "Fe2P type", "space group": "P-62m (189)", "r²SCAN conventional cell's edges in Å, and its angles": [6.471, 6.471, 3.501, 90.0, 90.0, 120.0]}, "face": "A bare cut whose top atoms have shifted to the lowest form that was found within its own cell, 0.006 J/m² under the relaxed ideal cut in r²SCAN. The learned potentials PET-MAD and PET-OMat proposed such forms, and DFT relaxed their lowest few. There was no search for a wider reconstruction or for segregation. It has Pd and Si outermost. The face was chosen before that search, among relaxed ideal cuts. Of this plane's 4 cuts this was the lowest in r²SCAN, at the exact composition. Of the 5 densest lattice planes that were compared, this had the lowest r²SCAN surface energy, as the mean of a cut's two sides. Those cuts are all between whole layers. A face with only part of its top layer wasn't among them, and can be lower.", "method": "Plane-wave PAW DFT, in a periodic slab of 216 atoms, 8.0 Å thick, with its lowest layers held, about 15 Å of vacuum and a dipole correction, at the perfect crystal's lattice at 0 K, with no spin–orbit coupling or zero-point energy. The learned potential PET-MAD proposed the starting structures, and gives none of the values. Structures and vibrations are r²SCAN's, without spin, with 0.25 eV of Gaussian smearing and k-points about 0.18 Å⁻¹ apart. Energies are single points on an interpolated mesh that is twice as fine, extrapolated from 0.15 eV of smearing to none, each with a search for lower electronic and magnetic states at 0.28 Å⁻¹. PBEsol and RPBE take those structures, scaled to their own volumes of the crystal. The smooth cutoff's middle is 390 eV in r²SCAN and 360 eV in the others. In our usual cell, of 108 sites, the defect came too near its own image, so the whole search was repeated in this wider one. The runs below include every cell's, and our tests of size began from the usual cells. The chemical potentials come from a bulk cell of 108 sites. The vibrations of form 2, form 4, form 3 and the saddle of hop 9 were run separately, in 296 minutes on an H100, and aren't among its listed runs.", "lab_check": "This method missed its lab check. The main method differed from 11 measured barriers of a metal's own adatom, on faces of Al, Cu, Ir, Rh and W, by 22% on average (9 too high), and gave no value for 1 more. Our limit for passing is 20%. Vacancies, formation energies and compounds' faces are unchecked.", "our_tests": "In r²SCAN, on pure metals, larger slabs moved 47 defects' easiest barriers on average by 5% of their mean size (0.29 eV at most, and 8 by over 10%), their formation energies by 10% (0.22 eV, and 22), and 39 activation energies by 4% (0.28 eV, and 7). Denser k-points moved barriers and activation energies by under 1% on average, and δD's prefactor by up to twofold. Compounds' faces weren't tested so. A search can miss a lower form or route. ", "about": "As this defect travels it carries 1 Si atom the other way. A migration barrier is the highest saddle of the lowest route found on which the defect advances without end, over the lowest form that has the same atoms, which needn't lie on that route. How much it carries depends on its number too, so the activation energy adds its formation energy, with atoms taken from or given to the bulk. That is an effective energy at 300 °C, with the chemical potentials that the bulk's single defects set at the exact composition. δD is its number per area in equilibrium, with its vibrations' entropy, times its diffusion coefficient and an atom's volume, on a terrace with no steps or thermal expansion. Neither δD nor the activation energy is given where it forms for under 0.15 eV in this slab, since a face with so cheap a defect wouldn't stay in this form. Rates are from classical harmonic transition-state theory, with the forms in equilibrium with each other, and are poor for barriers under about 0.15 eV. All methods use r²SCAN's vibrations of all the free atoms, in which any mode under 0.3 THz counts as that, but for a saddle's unstable one. Diffusion is that of a walk on the listed hops. A hop with no prefactor of its own takes that of r²SCAN's limiting one, and a form with no vibrations of its own takes the entropy of r²SCAN's lowest. The walk's count of parallel paths can be threefold off. The temperatures stand for a working chip, an accelerated test and the hottest step in making its wiring, at zero pressure. The current's force isn't calculated here. Lengths are in Å, volumes in Å³, charges in e and moments in μB. Directions have three indices. Bader charges are rough, and are left out where the program found their basins unstable.", "search": {"about": "The potential tried hops of near atoms of either element into an empty site, and of two in a chain where one alone fell back. The defect had to stay within about 5 Å across, with at most three further misplaced atoms or empty sites, and no deeper than 1.6 Å. It sought no saddle over 7 eV. r²SCAN screened the likely hops by single points, and refined the lowest routes by climbing-image elastic bands.", "on the potential": {"forms": 75, "elastic bands": 563}, "in r²SCAN": {"single points": 56, "relaxations": 16, "elastic bands": 20}}, "effective formation energy of its lowest form, eV": {"r²SCAN": 0.88, "PBEsol": 0.94, "RPBE": 0.7, "spread": "0.24 eV, or 28% of their mean size"}, "supercell": [[12.356, 14.5252, 0.0], [-9.7175, 14.5252, 0.0], [0.0, 0.0, 23.0]], "top layers of the clean face, in r²SCAN": {"Si": {"mean Bader charge": 0.71}, "Pd": {"mean Bader charge": -0.43}}, "forms, with energies over each method's lowest": [{"form": 1, "energy, eV": {"r²SCAN": 0.0, "PBEsol": 0.0, "RPBE": 0.0}, "in r²SCAN": {"parts": [{"part": "Si vacancy", "site's depth under the top": 0.0, "neighbours": {"Pd": "1 at 2.25, 1 at 2.41, 1 at 2.43, 2 at 2.77, 1 at 2.92"}, "neighbours in the perfect cell": {"Pd": "1 at 2.37, 1 at 2.39, 1 at 2.41, 1 at 2.48, 1 at 2.51, 1 at 2.58"}, "neighbours' mean Bader charges": {"Pd": -0.39}}], "structure": {"elements, in order": "Si24Pd60Si47Pd84", "positions": [[5.8312, 6.8549, 6.5], [0.4862, 3.4548, 7.6882], [-6.3854, 15.5591, 7.6882], [4.1651, 4.8964, 8.8763], [4.6514, 14.1175, 6.5], [-0.6936, 10.7174, 7.6882], [2.1523, 8.2965, 7.6882], [2.9853, 12.159, 8.8763], [3.4715, 21.3801, 6.5], [-1.8735, 17.98, 7.6882], [0.9724, 15.5591, 7.6882], [1.8054, 19.4216, 8.8763], [12.0092, 14.1175, 6.5], [6.6642, 10.7174, 7.6882], [-0.2074, 22.8217, 7.6882], [10.3431, 12.159, 8.8763], [-1.5266, 6.8549, 6.5], [5.4843, 17.98, 7.6882], [8.3302, 15.5591, 7.6882], [-3.1927, 4.8964, 8.8763], [-2.7065, 14.1175, 6.5], [4.3045, 25.2426, 7.6882], [-5.2056, 8.2965, 7.6882], [-4.3726, 12.159, 8.8763], [1.2395, 1.4571, 6.5698], [3.0451, 3.5797, 7.0059], [3.4916, 6.394, 7.0592], [-3.9661, 18.9969, 7.0592], [0.7134, 6.0841, 7.4352], [-3.8265, 16.205, 7.4352], [5.7514, 6.7611, 8.9461], [1.379, 1.6211, 9.3822], [1.8256, 4.4355, 9.4355], [-5.6322, 17.0384, 9.4355], [0.0597, 8.7197, 6.5698], [1.8653, 10.8423, 7.0059], [2.3118, 13.6566, 7.0592], [4.5716, 11.7343, 7.0592], [-0.4664, 13.3467, 7.4352], [4.7112, 8.9424, 7.4352], [4.5716, 14.0237, 8.9461], [0.1992, 8.8837, 9.3822], [0.6458, 11.6981, 9.4355], [2.9055, 9.7758, 9.4355], [-1.1202, 15.9823, 6.5698], [0.6854, 18.1049, 7.0059], [1.1319, 20.9192, 7.0592], [3.3917, 18.9969, 7.0592], [-1.6463, 20.6093, 7.4352], [3.5313, 16.205, 7.4352], [3.3917, 21.2863, 8.9461], [-0.9807, 16.1463, 9.3822], [-0.5341, 18.9607, 9.4355], [1.7256, 17.0384, 9.4355], [7.4175, 8.7197, 6.5698], [9.2231, 10.8423, 7.0059], [9.6696, 13.6566, 7.0592], [2.2119, 26.2595, 7.0592], [6.8914, 13.3467, 7.4352], [2.3515, 23.4676, 7.4352], [11.9294, 14.0237, 8.9461], [7.557, 8.8837, 9.3822], [8.0036, 11.6981, 9.4355], [0.5458, 24.301, 9.4355], [6.2376, 15.9823, 6.5698], [8.0432, 18.1049, 7.0059], [-3.8662, 6.394, 7.0592], [-1.6064, 4.4717, 7.0592], [5.7115, 20.6093, 7.4352], [10.8891, 16.205, 7.4352], [-1.6064, 6.7611, 8.9461], [6.3771, 16.1463, 9.3822], [6.8237, 18.9607, 9.4355], [9.0834, 17.0384, 9.4355], [5.0578, 23.2449, 6.5698], [-5.4926, 10.8423, 7.0059], [-5.0461, 13.6566, 7.0592], [-2.7863, 11.7343, 7.0592], [-7.8243, 13.3467, 7.4352], [-2.6467, 8.9424, 7.4352], [-2.7863, 14.0237, 8.9461], [5.1973, 23.4089, 9.3822], [-6.7121, 11.6981, 9.4355], [-4.4524, 9.7758, 9.4355], [-3.5378, 16.0578, 9.9787], [0.5294, 6.3548, 9.9555], [2.4456, 2.8596, 11.2684], [3.2048, 6.5916, 12.6736], [-3.5156, 19.0465, 12.3877], [-8.9534, 15.6851, 13.8455], [-5.1718, 17.0413, 14.5618], [4.9968, 8.7865, 9.9855], [-0.6402, 13.6398, 9.9298], [1.265, 10.0916, 11.2502], [2.0785, 13.9591, 12.5814], [4.9995, 11.7698, 12.4306], [-0.43, 8.3885, 13.8074], [0.7311, 12.5248, 14.4443], [3.3883, 9.7475, 14.5281], [3.8253, 16.0595, 9.9741], [-1.817, 20.9086, 9.9244], [0.0792, 17.364, 11.2486], [0.9089, 21.2342, 12.5765], [3.8256, 19.0295, 12.4281], [-1.5845, 15.6534, 13.8601], [-0.4175, 19.7961, 14.4391], [2.2218, 17.0289, 14.5488], [2.6456, 23.322, 9.9727], [6.7161, 13.6407, 9.9309], [8.6117, 10.106, 11.2482], [9.4344, 13.9719, 12.5871], [2.6324, 26.3, 12.4285], [-2.7558, 22.9212, 13.8635], [8.0978, 12.5274, 14.4401], [1.0566, 24.3041, 14.5441], [11.1878, 16.0657, 9.9756], [5.5318, 20.8977, 9.9329], [7.4448, 17.3722, 11.2483], [-4.105, 6.6974, 12.5763], [-1.0894, 4.5918, 12.3908], [5.7672, 15.6437, 13.8571], [6.9163, 19.787, 14.4484], [9.5493, 17.0208, 14.5516], [-2.3506, 8.803, 9.9671], [-7.9948, 13.6433, 9.9208], [-6.1038, 10.0975, 11.2458], [-5.288, 13.9761, 12.5849], [-2.3655, 11.7862, 12.4303], [4.607, 22.9175, 13.8629], [-6.6427, 12.5195, 14.4321], [-3.959, 9.7634, 14.5537], [-3.3088, 18.6822, 9.8411], [3.0503, 6.9823, 9.9139], [4.0377, 4.6819, 11.311], [-4.1378, 21.483, 11.7711], [0.1136, 2.4642, 11.7871], [-7.4909, 14.9899, 11.8231], [-5.0784, 16.4395, 12.1128], [1.3467, 5.0127, 12.142], [-7.355, 17.494, 13.6676], [4.4841, 4.9061, 14.0409], [-3.8422, 15.0559, 14.2746], [-0.3521, 6.0448, 14.1105], [-6.6167, 14.929, 14.4622], [-0.598, 3.2318, 14.307], [5.2142, 11.4263, 9.8622], [1.8867, 14.24, 9.9083], [2.8387, 11.9349, 11.3762], [4.4365, 14.2052, 11.7672], [-1.0901, 9.7211, 11.791], [1.02, 7.7353, 11.8259], [3.4552, 9.1059, 12.1076], [0.0824, 12.254, 12.0587], [1.1712, 10.2701, 13.7171], [3.172, 12.1863, 14.1913], [4.7169, 7.7717, 14.2892], [-1.5171, 13.2803, 14.1232], [1.9328, 7.7072, 14.3939], [-1.7189, 10.4749, 14.3626], [4.0354, 18.6947, 9.8646], [0.7083, 21.5038, 9.9113], [1.6617, 19.2038, 11.3744], [3.2615, 21.4644, 11.7609], [-2.2633, 16.9565, 11.8032], [-0.1368, 15.0065, 11.8315], [2.2802, 16.4216, 12.11], [-1.0853, 19.5058, 12.0633], [0.0157, 17.5242, 13.7177], [2.0058, 19.47, 14.1888], [3.5225, 15.0333, 14.2801], [-2.6533, 20.5564, 14.1026], [0.748, 14.9336, 14.4585], [-2.8888, 17.7388, 14.3596], [2.8537, 25.9535, 9.8632], [9.2358, 14.2418, 9.8962], [10.1954, 11.9546, 11.3741], [2.0497, 28.7749, 11.7646], [6.272, 9.6958, 11.8091], [-1.3175, 22.2659, 11.8319], [1.0969, 23.6962, 12.1093], [7.4394, 12.2482, 12.0614], [-1.1662, 24.7912, 13.7149], [10.536, 12.205, 14.1923], [2.362, 22.3177, 14.2695], [5.842, 13.2673, 14.1247], [-0.409, 22.2121, 14.4569], [5.6387, 10.4742, 14.376], [-0.9664, 4.1622, 9.8349], [-4.3106, 6.9771, 9.884], [9.049, 19.2146, 11.3803], [-1.7515, 6.9918, 11.7607], [5.094, 16.956, 11.8028], [7.2211, 15.0071, 11.8322], [9.6388, 16.4127, 12.113], [6.2814, 19.505, 12.0619], [7.3573, 17.5156, 13.7114], [-3.0278, 4.9419, 14.1954], [10.8759, 15.0348, 14.3049], [4.6716, 20.5344, 14.1141], [8.0955, 14.9351, 14.4655], [4.4661, 17.7363, 14.3725], [-2.1481, 11.441, 9.8563], [-5.4679, 14.2419, 9.9069], [-4.5285, 11.9454, 11.3782], [-2.9296, 14.2117, 11.7693], [3.9098, 24.2097, 11.806], [6.0442, 22.2609, 11.8321], [-3.8969, 9.152, 12.1102], [-7.292, 12.2338, 12.0563], [-6.1579, 10.2618, 13.7049], [-4.1866, 12.2105, 14.1854], [-2.658, 7.7688, 14.2935], [3.4715, 27.8263, 14.1009], [6.9232, 22.1997, 14.4647], [3.3093, 25.0218, 14.372]]}}}, {"form": 2, "energy, eV": {"r²SCAN": 0.0, "PBEsol": 0.01, "RPBE": 0.0}, "in r²SCAN": {"parts": [{"part": "Si vacancy", "site's depth under the top": 0.1}], "its vibrations' entropy over form 1's, in k": 0.2, "its share of these defects at 300 °C": 0.05}}, {"form": 3, "energy, eV": {"r²SCAN": 0.07, "PBEsol": 0.16, "RPBE": 0.09}, "in r²SCAN": {"parts": [{"part": "Si vacancy", "site's depth under the top": 2.1}], "other atoms far off any site, with that distance": [["Si", 1.1]], "its vibrations' entropy over form 1's, in k": 3.9, "its share of these defects at 300 °C": 0.51}}, {"form": 4, "energy, eV": {"r²SCAN": 0.07, "PBEsol": 0.17, "RPBE": 0.09}, "in r²SCAN": {"parts": [{"part": "Si vacancy", "site's depth under the top": 2.0}], "other atoms far off any site, with that distance": [["Si", 0.78]], "its vibrations' entropy over form 1's, in k": 3.7, "its share of these defects at 300 °C": 0.4}}, {"form": 5, "energy, eV": {"r²SCAN": 0.98, "PBEsol": 0.91, "RPBE": 0.89}, "in r²SCAN": {"parts": [{"part": "Si vacancy", "site's depth under the top": 0.7}]}}, {"form": 6, "energy, eV": {"r²SCAN": 1.01, "PBEsol": 1.14, "RPBE": 0.9}, "in r²SCAN": {"parts": [{"part": "Pd vacancy", "site's depth under the top": 0.1}, {"part": "Si on Pd's site", "site's depth under the top": 0.3}, {"part": "Pd on Si's site", "site's depth under the top": 0.0}, {"part": "Pd on Si's site", "site's depth under the top": 0.1}], "the parts' distances from each other, from an antisite's lattice site": [3.64, 5.79, 2.41, 2.48, 2.48, 3.84], "other atoms far off any site, with that distance": [["Si", 1.17], ["Pd", 1.06], ["Pd", 0.89]]}}, {"form": 7, "energy, eV": {"r²SCAN": 1.02, "PBEsol": 1.15, "RPBE": 0.91}, "in r²SCAN": {"parts": [{"part": "Pd vacancy", "site's depth under the top": 0.2}, {"part": "Si on Pd's site", "site's depth under the top": 0.3}, {"part": "Pd on Si's site", "site's depth under the top": 0.1}, {"part": "Pd on Si's site", "site's depth under the top": 0.0}], "the parts' distances from each other, from an antisite's lattice site": [3.05, 5.35, 2.37, 2.48, 2.48, 3.84], "other atoms far off any site, with that distance": [["Pd", 1.2], ["Si", 1.14], ["Pd", 0.85]]}}, {"form": 8, "energy, eV": {"r²SCAN": 1.07, "PBEsol": 1.1, "RPBE": 0.96}, "in r²SCAN": {"parts": [{"part": "Pd vacancy", "site's depth under the top": 0.4}, {"part": "Pd on Si's site", "site's depth under the top": 0.1}], "the parts' distances from each other, from an antisite's lattice site": [2.39]}}, {"form": 9, "energy, eV": {"r²SCAN": 1.26, "PBEsol": 1.11, "RPBE": 1.14}, "in r²SCAN": {"parts": [{"part": "Si vacancy", "site's depth under the top": 0.0}, {"part": "Si on Pd's site", "site's depth under the top": 0.3}, {"part": "Pd on Si's site", "site's depth under the top": 0.7}], "the parts' distances from each other, from an antisite's lattice site": [2.39, 3.87, 2.36], "other atoms far off any site, with that distance": [["Pd", 1.08], ["Pd", 0.7]]}}, {"form": 10, "energy, eV": {"r²SCAN": 1.27, "PBEsol": 1.44, "RPBE": 1.14}, "in r²SCAN": {"parts": [{"part": "Si vacancy", "site's depth under the top": 0.0}, {"part": "Pd vacancy", "site's depth under the top": 0.1}, {"part": "Pd on Si's site", "site's depth under the top": 0.1}, {"part": "Si adatom", "height over the top": 0.86, "straight beneath": "no atom", "neighbours": {"Pd": "1 at 2.28, 1 at 2.30, 1 at 2.38, 1 at 2.49"}}], "the parts' distances from each other, from an antisite's lattice site": [2.58, 4.78, 3.85, 2.41, 3.09, 2.9], "other atoms far off any site, with that distance": [["Pd", 1.16], ["Pd", 0.72], ["Si", 0.66]]}}, {"form": 11, "energy, eV": {"r²SCAN": 1.3, "PBEsol": 1.18, "RPBE": 1.18}, "in r²SCAN": {"parts": [{"part": "Pd vacancy", "site's depth under the top": 0.1}, {"part": "Si on Pd's site", "site's depth under the top": 0.4}, {"part": "Pd on Si's site", "site's depth under the top": 0.1}, {"part": "Pd on Si's site", "site's depth under the top": 0.7}], "the parts' distances from each other, from an antisite's lattice site": [2.83, 2.41, 2.51, 2.39, 2.39, 3.93], "other atoms far off any site, with that distance": [["Pd", 0.78], ["Pd", 0.67]]}}, {"form": 12, "energy, eV": {"r²SCAN": 1.36, "PBEsol": 1.63, "RPBE": 1.21}, "in r²SCAN": {"parts": [{"part": "Si vacancy", "site's depth under the top": 0.0}, {"part": "Pd vacancy", "site's depth under the top": 0.1}, {"part": "Pd on Si's site", "site's depth under the top": 0.1}, {"part": "Si adatom", "height over the top": 0.88, "straight beneath": "no atom", "neighbours": {"Pd": "1 at 2.29, 1 at 2.30, 1 at 2.36, 1 at 2.45"}}], "the parts' distances from each other, from an antisite's lattice site": [2.58, 4.78, 3.86, 2.41, 3.08, 2.88], "other atoms far off any site, with that distance": [["Si", 1.63], ["Pd", 1.06], ["Pd", 0.68], ["Si", 0.63], ["Pd", 0.61]]}}, {"form": 13, "energy, eV": {"r²SCAN": 1.45, "PBEsol": 1.31, "RPBE": 1.28}, "in r²SCAN": {"parts": [{"part": "Si vacancy", "site's depth under the top": 0.7}, {"part": "Si on Pd's site", "site's depth under the top": 0.3}, {"part": "Pd on Si's site", "site's depth under the top": 0.0}], "the parts' distances from each other, from an antisite's lattice site": [2.36, 3.87, 2.39], "other atoms far off any site, with that distance": [["Pd", 0.81]]}}, {"form": 14, "energy, eV": {"r²SCAN": 1.47, "PBEsol": 1.37, "RPBE": 1.32}, "in r²SCAN": {"parts": [{"part": "Si vacancy", "site's depth under the top": 0.7}, {"part": "Si on Pd's site", "site's depth under the top": 0.4}, {"part": "Pd on Si's site", "site's depth under the top": 0.1}], "the parts' distances from each other, from an antisite's lattice site": [2.39, 3.93, 2.39]}}, {"form": 15, "energy, eV": {"r²SCAN": 1.6, "PBEsol": 1.64, "RPBE": 1.44}, "in r²SCAN": {"parts": [{"part": "Pd vacancy", "site's depth under the top": 0.8}, {"part": "Si on Pd's site", "site's depth under the top": 0.3}, {"part": "Pd on Si's site", "site's depth under the top": 0.0}, {"part": "Pd on Si's site", "site's depth under the top": 0.1}], "the parts' distances from each other, from an antisite's lattice site": [2.82, 2.41, 2.42, 2.48, 2.48, 3.84], "other atoms far off any site, with that distance": [["Si", 0.94], ["Pd", 0.93], ["Pd", 0.74]]}}], "hops, with energies likewise": [{"hop": 1, "from form": 1, "to form": 3, "moves": ["Si goes 1.79 Å, from Si's site to off the sites"], "saddle, eV": {"r²SCAN": 0.13, "PBEsol": 0.18, "RPBE": 0.1}}, {"hop": 2, "from form": 8, "to form": 2, "moves": ["Pd goes 2.31 Å, from Si's site to Pd's site"], "saddle, eV": {"r²SCAN": 1.08, "PBEsol": 1.14, "RPBE": 0.96}, "note": "To within 0.15 Å, its saddle is also that of hop 3, and they share its rate in the diffusion."}, {"hop": 3, "from form": 8, "to form": 4, "moves": ["Pd goes 2.14 Å, from Si's site to Pd's site", "Si goes 1.52 Å"], "saddle, eV": {"r²SCAN": 1.08, "PBEsol": 1.15, "RPBE": 0.96}, "note": "To within 0.15 Å, its saddle is also that of hop 2, and they share its rate in the diffusion."}, {"hop": 4, "from form": 6, "to form": 1, "moves": ["Si goes 2.99 Å, from off the sites to Si's site", "Pd goes 1.72 Å, from off the sites to Pd's site", "Pd goes 1.81 Å, from off the sites to Pd's site"], "saddle, eV": {"r²SCAN": 1.29, "PBEsol": 1.36, "RPBE": 1.13}}, {"hop": 5, "from form": 2, "to form": 7, "moves": ["Si goes 3.0 Å, from Si's site to off the sites", "Pd goes 1.79 Å, from Pd's site to off the sites", "Pd goes 1.73 Å, from Pd's site to off the sites"], "saddle, eV": {"r²SCAN": 1.29, "PBEsol": 1.36, "RPBE": 1.13}}, {"hop": 6, "from form": 10, "to form": 12, "moves": ["Si goes 1.24 Å, from Si's site to off the sites"], "saddle, eV": {"r²SCAN": 1.39, "PBEsol": 1.59, "RPBE": 1.22}}, {"hop": 7, "from form": 13, "to form": 3, "moves": ["Si goes 2.26 Å, from Pd's site to Si's site", "Pd goes 2.05 Å, from Si's site to Pd's site", "Si goes 1.69 Å, from Si's site to off the sites"], "saddle, eV": {"r²SCAN": 1.5, "PBEsol": 1.34, "RPBE": 1.33}}, {"hop": 8, "from form": 14, "to form": 4, "moves": ["Si goes 2.26 Å, from Pd's site to Si's site", "Pd goes 2.02 Å, from Si's site to Pd's site", "Si goes 1.64 Å"], "saddle, eV": {"r²SCAN": 1.52, "PBEsol": 1.39, "RPBE": 1.37}}, {"hop": 9, "from form": 7, "to form": 15, "moves": ["Pd goes 2.17 Å, from Pd's site to off the sites", "Pd goes 2.12 Å, from off the sites to Pd's site"], "saddle, eV": {"r²SCAN": 1.62, "PBEsol": 1.7, "RPBE": 1.46}, "r²SCAN Vineyard prefactor from form 1, THz": 7.0}, {"hop": 10, "from form": 1, "to form": 10, "moves": ["Si goes 3.16 Å, from Si's site to off the sites", "Pd goes 1.18 Å, from Pd's site to off the sites"], "saddle, eV": {"r²SCAN": 1.6, "PBEsol": 1.76, "RPBE": 1.42}}, {"hop": 11, "from form": 13, "to form": 9, "moves": ["Pd goes 1.94 Å, from Pd's site to Si's site"], "saddle, eV": {"r²SCAN": 1.64, "PBEsol": 1.64, "RPBE": 1.48}}, {"hop": 12, "from form": 11, "to form": 14, "moves": ["Pd goes 1.97 Å, from Si's site to Pd's site", "Pd swings aside and back"], "saddle, eV": {"r²SCAN": 1.65, "PBEsol": 1.65, "RPBE": 1.49}}, {"hop": 13, "from form": 15, "to form": 6, "moves": ["Pd goes 2.62 Å, from Si's site to Pd's site", "Pd goes 2.36 Å, from Pd's site to off the sites"], "saddle, eV": {"r²SCAN": 1.71, "PBEsol": 1.58, "RPBE": 1.46}}, {"hop": 14, "from form": 9, "to form": 5, "moves": ["Si goes 2.4 Å, from Pd's site to Si's site", "Pd goes 2.21 Å, from Si's site to Pd's site", "Pd goes 1.4 Å, from off the sites to Pd's site"], "saddle, eV": {"r²SCAN": 1.86, "PBEsol": 1.8, "RPBE": 1.74}, "r²SCAN Vineyard prefactor from form 1, THz": 76.0}, {"hop": 15, "from form": 5, "to form": 11, "moves": ["Si goes 2.43 Å, from Si's site to Pd's site", "Pd goes 2.06 Å, from Pd's site to Si's site", "Pd goes 1.72 Å, from Pd's site to Si's site"], "saddle, eV": {"r²SCAN": 1.87, "PBEsol": 1.82, "RPBE": 1.75}, "r²SCAN Vineyard prefactor from form 1, THz": 57.0}, {"hop": 16, "from form": 2, "to form": 12, "moves": ["Si goes 3.82 Å, from Si's site to off the sites", "Si goes 1.64 Å, from Si's site to off the sites", "Pd goes 1.6 Å, from Pd's site to off the sites"], "saddle, eV": {"r²SCAN": 2.23, "PBEsol": 2.41, "RPBE": 2.05}, "r²SCAN Vineyard prefactor from form 1, THz": 3800.0}], "directions": {"along [11-2]": {"the hops in one period of r²SCAN's route, each in some orientation and sense": [16, 6, 10, 4, 13, 9, 5], "limiting hop": {"r²SCAN": 16, "PBEsol": 16, "RPBE": 16}, "migration barrier, eV": {"r²SCAN": 2.23, "PBEsol": 2.41, "RPBE": 2.05, "spread": "0.36 eV, or 16% of their mean size"}, "activation energy, with its formation, eV": {"r²SCAN": 3.11, "PBEsol": 3.34, "RPBE": 2.75, "spread": "0.60 eV, or 19% of their mean size"}, "rates": {"r²SCAN unstable mode, i THz": 2.1, "r²SCAN Vineyard prefactor from form 1, in the fixed cell, THz": 3800.0, "doubt": "This prefactor is over a hundred times our hops' median. We haven't tested whether the harmonic approximation holds there, so these rates may be far off.", "log10 of the passages over one such saddle each way, per second, over the number of defects in the lowest form": {"100 °C": {"r²SCAN": -14.5, "PBEsol": -16.9, "RPBE": -12.1, "spread": 4.8}, "300 °C": {"r²SCAN": -4.0, "PBEsol": -5.6, "RPBE": -2.4, "spread": 3.2}, "400 °C": {"r²SCAN": -1.1, "PBEsol": -2.4, "RPBE": 0.3, "spread": 2.7}}}, "log10 of the defect's own diffusion coefficient at 300 °C, in cm²/s": {"r²SCAN": -20.0, "PBEsol": -20.9, "RPBE": -18.3}, "log10 of δD, in cm³/s": {"100 °C": {"r²SCAN": -48.5, "PBEsol": -52.4, "RPBE": -43.7, "spread": 8.7}, "300 °C": {"r²SCAN": -34.1, "PBEsol": -36.8, "RPBE": -31.0, "spread": 5.8}, "400 °C": {"r²SCAN": -30.1, "PBEsol": -32.4, "RPBE": -27.4, "spread": 5.0}}, "limiting saddle, in r²SCAN": {"moving atoms": [{"element": "Si", "off the straight line": 1.08, "neighbours": {"Pd": "1 at 2.21, 1 at 2.25"}, "Bader charge": 0.89}, {"element": "Si", "off the straight line": 0.06, "neighbours": {"Pd": "1 at 2.34, 1 at 2.37, 1 at 2.41, 1 at 2.58, 1 at 2.63, 1 at 2.64"}, "Bader charge": 0.78}, {"element": "Pd", "off the straight line": 0.07, "neighbours": {"Si": "1 at 2.25, 1 at 2.38, 1 at 2.57", "Pd": "2 at 2.76, 1 at 2.88, 1 at 2.92"}, "Bader charge": -0.62}], "structure": {"elements, in order": "Si24Pd60Si47Pd84", "positions": [[5.8312, 6.8549, 6.5], [0.4862, 3.4548, 7.6882], [-6.3854, 15.5591, 7.6882], [4.1651, 4.8964, 8.8763], [4.6514, 14.1175, 6.5], [-0.6936, 10.7174, 7.6882], [2.1523, 8.2965, 7.6882], [2.9853, 12.159, 8.8763], [3.4715, 21.3801, 6.5], [-1.8735, 17.98, 7.6882], [0.9724, 15.5591, 7.6882], [1.8054, 19.4216, 8.8763], [12.0092, 14.1175, 6.5], [6.6642, 10.7174, 7.6882], [-0.2074, 22.8217, 7.6882], [10.3431, 12.159, 8.8763], [-1.5266, 6.8549, 6.5], [5.4843, 17.98, 7.6882], [8.3302, 15.5591, 7.6882], [-3.1927, 4.8964, 8.8763], [-2.7065, 14.1175, 6.5], [4.3045, 25.2426, 7.6882], [-5.2056, 8.2965, 7.6882], [-4.3726, 12.159, 8.8763], [1.2395, 1.4571, 6.5698], [3.0451, 3.5797, 7.0059], [3.4916, 6.394, 7.0592], [-3.9661, 18.9969, 7.0592], [0.7134, 6.0841, 7.4352], [-3.8265, 16.205, 7.4352], [5.7514, 6.7611, 8.9461], [1.379, 1.6211, 9.3822], [1.8256, 4.4355, 9.4355], [-5.6322, 17.0384, 9.4355], [0.0597, 8.7197, 6.5698], [1.8653, 10.8423, 7.0059], [2.3118, 13.6566, 7.0592], [4.5716, 11.7343, 7.0592], [-0.4664, 13.3467, 7.4352], [4.7112, 8.9424, 7.4352], [4.5716, 14.0237, 8.9461], [0.1992, 8.8837, 9.3822], [0.6458, 11.6981, 9.4355], [2.9055, 9.7758, 9.4355], [-1.1202, 15.9823, 6.5698], [0.6854, 18.1049, 7.0059], [1.1319, 20.9192, 7.0592], [3.3917, 18.9969, 7.0592], [-1.6463, 20.6093, 7.4352], [3.5313, 16.205, 7.4352], [3.3917, 21.2863, 8.9461], [-0.9807, 16.1463, 9.3822], [-0.5341, 18.9607, 9.4355], [1.7256, 17.0384, 9.4355], [7.4175, 8.7197, 6.5698], [9.2231, 10.8423, 7.0059], [9.6696, 13.6566, 7.0592], [2.2119, 26.2595, 7.0592], [6.8914, 13.3467, 7.4352], [2.3515, 23.4676, 7.4352], [11.9294, 14.0237, 8.9461], [7.557, 8.8837, 9.3822], [8.0036, 11.6981, 9.4355], [0.5458, 24.301, 9.4355], [6.2376, 15.9823, 6.5698], [8.0432, 18.1049, 7.0059], [-3.8662, 6.394, 7.0592], [-1.6064, 4.4717, 7.0592], [5.7115, 20.6093, 7.4352], [10.8891, 16.205, 7.4352], [-1.6064, 6.7611, 8.9461], [6.3771, 16.1463, 9.3822], [6.8237, 18.9607, 9.4355], [9.0834, 17.0384, 9.4355], [5.0578, 23.2449, 6.5698], [-5.4926, 10.8423, 7.0059], [-5.0461, 13.6566, 7.0592], [-2.7863, 11.7343, 7.0592], [-7.8243, 13.3467, 7.4352], [-2.6467, 8.9424, 7.4352], [-2.7863, 14.0237, 8.9461], [5.1973, 23.4089, 9.3822], [-6.7121, 11.6981, 9.4355], [-4.4524, 9.7758, 9.4355], [-3.5372, 16.0487, 9.9906], [0.5248, 6.3483, 9.9789], [2.4298, 2.8644, 11.2615], [3.4497, 6.8058, 12.4336], [-3.6564, 18.8095, 12.5268], [-8.6663, 15.4642, 13.8625], [1.8673, 4.9697, 14.4879], [5.0313, 8.8121, 9.9428], [-0.6562, 13.6169, 9.9692], [1.2259, 10.1087, 11.2425], [2.2294, 14.0591, 12.4599], [4.9116, 11.5713, 12.5765], [-0.1759, 8.2617, 13.8948], [0.6259, 12.3189, 14.4719], [3.637, 9.9074, 14.4812], [3.8305, 16.063, 9.9445], [-1.8317, 20.9022, 10.0361], [0.0785, 17.4148, 11.2538], [0.3603, 20.5715, 13.3733], [3.7624, 18.8298, 12.4888], [-1.4152, 15.5304, 13.8516], [-2.5382, 19.2384, 15.9959], [2.3004, 16.9627, 14.5775], [2.5982, 23.2502, 10.0082], [6.704, 13.6242, 9.9718], [8.5956, 10.0934, 11.2269], [9.6335, 14.0707, 12.462], [2.5259, 26.0384, 12.5841], [-2.5605, 22.914, 13.9638], [8.0066, 12.383, 14.4608], [1.1998, 24.3058, 14.4746], [11.2034, 16.0789, 9.9259], [5.5432, 20.8997, 9.9569], [7.4037, 17.385, 11.2472], [-3.8751, 6.8207, 12.4371], [-1.2469, 4.2789, 12.5864], [5.9684, 15.5635, 13.8721], [6.8163, 19.5465, 14.5136], [9.8441, 17.1803, 14.453], [-2.3353, 8.81, 9.9397], [-8.0145, 13.6139, 9.9823], [-6.1252, 10.1452, 11.2473], [-5.0204, 14.1853, 12.3896], [-2.4672, 11.5635, 12.5842], [4.723, 22.7095, 13.7861], [-6.8047, 12.144, 14.5377], [-3.7258, 9.9036, 14.4822], [-3.3167, 18.6386, 9.8781], [3.0663, 6.9942, 9.8433], [3.9655, 4.7376, 11.313], [-3.7658, 21.1897, 11.7609], [0.0961, 2.25, 11.8276], [-7.2988, 15.0354, 11.7936], [-4.9658, 16.6522, 12.1465], [1.1436, 4.8777, 12.0913], [-7.1672, 17.3609, 13.6558], [4.2844, 5.179, 14.0595], [-3.7203, 15.0905, 14.1441], [-0.3207, 5.9259, 14.2452], [-6.4296, 14.4396, 14.3146], [-0.1317, 3.1517, 14.4451], [5.2124, 11.3853, 9.895], [1.9198, 14.2425, 9.8654], [2.782, 11.9691, 11.3868], [4.7658, 13.9048, 11.7392], [-1.0662, 9.5252, 11.8369], [1.1989, 7.7362, 11.8255], [3.5332, 9.2812, 12.07], [-0.0734, 12.1519, 12.0913], [1.3666, 10.151, 13.7008], [3.0963, 12.3089, 14.2013], [4.8731, 7.9136, 14.126], [-1.5615, 13.2093, 14.2604], [2.1229, 7.3712, 14.3987], [-1.3495, 10.4383, 14.4435], [4.0049, 18.6661, 9.9191], [0.5989, 21.5301, 9.7411], [1.566, 19.3586, 11.4357], [3.7376, 21.1364, 11.6941], [-2.2069, 16.7999, 11.833], [0.037, 15.0015, 11.7983], [2.3175, 16.6059, 12.0905], [-1.2766, 19.4328, 12.0231], [0.0656, 17.4404, 13.6809], [2.1842, 19.3135, 14.208], [3.6394, 15.0807, 14.0952], [-2.4962, 20.5242, 14.1933], [0.8689, 14.7312, 14.4252], [-2.7501, 17.66, 14.4051], [2.8567, 25.9036, 9.8843], [9.2569, 14.2499, 9.8625], [10.1276, 12.0029, 11.3708], [2.4839, 28.3759, 11.7642], [6.305, 9.5386, 11.8556], [-1.1027, 22.2435, 11.9436], [1.1767, 23.9101, 12.0669], [7.2718, 12.1853, 12.0611], [-1.0352, 24.7947, 13.6427], [10.4652, 12.3249, 14.1917], [2.3366, 22.2157, 13.9149], [5.8346, 13.2447, 14.2482], [-0.3396, 22.3578, 14.7082], [5.9742, 10.4891, 14.4809], [-0.9594, 4.1402, 9.9085], [-4.2492, 6.9767, 9.8607], [8.9795, 19.2333, 11.3783], [-1.4001, 6.6355, 11.7568], [5.0996, 16.7967, 11.8235], [7.3692, 15.0139, 11.8218], [9.6887, 16.5539, 12.0677], [6.1567, 19.4212, 12.1018], [7.5268, 17.4277, 13.72], [-3.0799, 5.0714, 14.1886], [11.0577, 15.1428, 14.0769], [4.6628, 20.4474, 14.2805], [8.3001, 14.7368, 14.4092], [4.698, 17.666, 14.4202], [-2.142, 11.391, 9.8953], [-5.4648, 14.2388, 9.8257], [-4.5709, 12.0243, 11.3805], [-2.572, 13.9561, 11.7511], [3.9352, 24.0329, 11.8191], [6.2615, 22.2938, 11.7914], [-3.8258, 9.3632, 12.0783], [-7.4443, 12.1332, 12.1056], [-6.0436, 10.0691, 13.7154], [-4.312, 12.2587, 14.2148], [-2.5085, 7.8899, 14.1011], [3.4116, 27.65, 14.3168], [7.1141, 21.8904, 14.3739], [3.5484, 24.8243, 14.4362]]}}}, "across [11-2]": {"the hops in one period of r²SCAN's route, each in some orientation and sense": [15, 12, 8, 3, 2, 5, 9, 13, 4, 1, 7, 11, 14], "limiting hop": {"r²SCAN": 15, "PBEsol": 15, "RPBE": 15}, "migration barrier, eV": {"r²SCAN": 1.87, "PBEsol": 1.82, "RPBE": 1.75, "spread": "0.12 eV, or 7% of their mean size"}, "activation energy, with its formation, eV": {"r²SCAN": 2.75, "PBEsol": 2.76, "RPBE": 2.45, "spread": "0.31 eV, or 12% of their mean size"}, "rates": {"r²SCAN unstable mode, i THz": 0.2, "r²SCAN Vineyard prefactor from form 1, in the fixed cell, THz": 57.0, "log10 of the passages over one such saddle each way, per second, over the number of defects in the lowest form": {"100 °C": {"r²SCAN": -11.5, "PBEsol": -10.8, "RPBE": -9.9, "spread": 1.6}, "300 °C": {"r²SCAN": -2.7, "PBEsol": -2.3, "RPBE": -1.6, "spread": 1.1}, "400 °C": {"r²SCAN": -0.2, "PBEsol": 0.1, "RPBE": 0.6, "spread": 0.8}}}, "log10 of the defect's own diffusion coefficient at 300 °C, in cm²/s": {"r²SCAN": -18.2, "PBEsol": -17.2, "RPBE": -16.9}, "log10 of δD, in cm³/s": {"100 °C": {"r²SCAN": -44.9, "PBEsol": -45.7, "RPBE": -40.9, "spread": 4.8}, "300 °C": {"r²SCAN": -32.3, "PBEsol": -33.1, "RPBE": -29.6, "spread": 3.5}, "400 °C": {"r²SCAN": -28.7, "PBEsol": -29.5, "RPBE": -26.4, "spread": 3.1}}, "limiting saddle, in r²SCAN": {"moving atoms": [{"element": "Si", "off the straight line": 0.12, "neighbours": {"Pd": "1 at 2.29, 1 at 2.35, 1 at 2.38, 1 at 2.41"}, "Bader charge": 0.92}, {"element": "Pd", "off the straight line": 0.23, "neighbours": {"Si": "1 at 2.29", "Pd": "1 at 2.57, 1 at 2.67, 1 at 2.73, 2 at 2.86, 2 at 2.99"}, "Bader charge": -0.4}, {"element": "Pd", "off the straight line": 0.43, "neighbours": {"Si": "1 at 2.33, 1 at 2.35", "Pd": "1 at 2.67, 1 at 2.69, 1 at 2.88, 1 at 2.98"}, "Bader charge": -0.45}], "structure": {"elements, in order": "Si24Pd60Si47Pd84", "positions": [[5.8312, 6.8549, 6.5], [0.4862, 3.4548, 7.6882], [-6.3854, 15.5591, 7.6882], [4.1651, 4.8964, 8.8763], [4.6514, 14.1175, 6.5], [-0.6936, 10.7174, 7.6882], [2.1523, 8.2965, 7.6882], [2.9853, 12.159, 8.8763], [3.4715, 21.3801, 6.5], [-1.8735, 17.98, 7.6882], [0.9724, 15.5591, 7.6882], [1.8054, 19.4216, 8.8763], [12.0092, 14.1175, 6.5], [6.6642, 10.7174, 7.6882], [-0.2074, 22.8217, 7.6882], [10.3431, 12.159, 8.8763], [-1.5266, 6.8549, 6.5], [5.4843, 17.98, 7.6882], [8.3302, 15.5591, 7.6882], [-3.1927, 4.8964, 8.8763], [-2.7065, 14.1175, 6.5], [4.3045, 25.2426, 7.6882], [-5.2056, 8.2965, 7.6882], [-4.3726, 12.159, 8.8763], [1.2395, 1.4571, 6.5698], [3.0451, 3.5797, 7.0059], [3.4916, 6.394, 7.0592], [-3.9661, 18.9969, 7.0592], [0.7134, 6.0841, 7.4352], [-3.8265, 16.205, 7.4352], [5.7514, 6.7611, 8.9461], [1.379, 1.6211, 9.3822], [1.8256, 4.4355, 9.4355], [-5.6322, 17.0384, 9.4355], [0.0597, 8.7197, 6.5698], [1.8653, 10.8423, 7.0059], [2.3118, 13.6566, 7.0592], [4.5716, 11.7343, 7.0592], [-0.4664, 13.3467, 7.4352], [4.7112, 8.9424, 7.4352], [4.5716, 14.0237, 8.9461], [0.1992, 8.8837, 9.3822], [0.6458, 11.6981, 9.4355], [2.9055, 9.7758, 9.4355], [-1.1202, 15.9823, 6.5698], [0.6854, 18.1049, 7.0059], [1.1319, 20.9192, 7.0592], [3.3917, 18.9969, 7.0592], [-1.6463, 20.6093, 7.4352], [3.5313, 16.205, 7.4352], [3.3917, 21.2863, 8.9461], [-0.9807, 16.1463, 9.3822], [-0.5341, 18.9607, 9.4355], [1.7256, 17.0384, 9.4355], [7.4175, 8.7197, 6.5698], [9.2231, 10.8423, 7.0059], [9.6696, 13.6566, 7.0592], [2.2119, 26.2595, 7.0592], [6.8914, 13.3467, 7.4352], [2.3515, 23.4676, 7.4352], [11.9294, 14.0237, 8.9461], [7.557, 8.8837, 9.3822], [8.0036, 11.6981, 9.4355], [0.5458, 24.301, 9.4355], [6.2376, 15.9823, 6.5698], [8.0432, 18.1049, 7.0059], [-3.8662, 6.394, 7.0592], [-1.6064, 4.4717, 7.0592], [5.7115, 20.6093, 7.4352], [10.8891, 16.205, 7.4352], [-1.6064, 6.7611, 8.9461], [6.3771, 16.1463, 9.3822], [6.8237, 18.9607, 9.4355], [9.0834, 17.0384, 9.4355], [5.0578, 23.2449, 6.5698], [-5.4926, 10.8423, 7.0059], [-5.0461, 13.6566, 7.0592], [-2.7863, 11.7343, 7.0592], [-7.8243, 13.3467, 7.4352], [-2.6467, 8.9424, 7.4352], [-2.7863, 14.0237, 8.9461], [5.1973, 23.4089, 9.3822], [-6.7121, 11.6981, 9.4355], [-4.4524, 9.7758, 9.4355], [-3.5305, 16.0704, 9.9713], [0.5522, 6.392, 9.9209], [2.395, 2.8231, 11.3071], [3.2717, 6.7277, 12.5751], [-3.5428, 19.0531, 12.4278], [1.9183, 5.3248, 14.421], [-5.0893, 17.1273, 14.49], [5.0088, 8.802, 9.9785], [-0.6362, 13.6499, 9.9338], [1.2494, 10.1078, 11.2434], [2.1388, 14.0041, 12.5599], [5.0091, 11.7767, 12.4635], [-0.3005, 8.575, 13.9644], [0.7594, 12.5856, 14.4308], [3.5236, 9.8951, 14.5047], [3.8318, 16.063, 9.9662], [-1.823, 20.9012, 9.9342], [0.0634, 17.3697, 11.2459], [0.9046, 21.2352, 12.5786], [3.8132, 18.9811, 12.4733], [-1.4967, 15.7487, 13.9226], [-0.4597, 19.7879, 14.4534], [2.4141, 17.1779, 14.4576], [2.6503, 23.3232, 9.9801], [6.6883, 13.6221, 9.9593], [8.6088, 10.0882, 11.2347], [9.413, 13.9195, 12.4642], [2.6546, 26.2881, 12.4328], [-2.6873, 22.9664, 13.9117], [8.0775, 12.4534, 14.4748], [1.1102, 24.3436, 14.5135], [11.2015, 16.0566, 10.0053], [5.5219, 20.8817, 9.9433], [7.436, 17.3499, 11.261], [-4.1475, 6.7261, 12.5098], [-1.1847, 4.6298, 12.3716], [5.9902, 15.7296, 13.9623], [6.854, 19.647, 14.4811], [10.4396, 16.1294, 14.355], [-2.3346, 8.8249, 9.9669], [-8.0006, 13.6495, 9.9494], [-6.0995, 10.0958, 11.2489], [-5.3001, 13.987, 12.5441], [-2.3343, 11.8396, 12.4206], [4.6613, 22.944, 13.9033], [-6.5628, 12.5186, 14.4238], [-3.8581, 9.8917, 14.5034], [-3.3233, 18.6948, 9.8656], [3.0627, 6.9782, 9.9174], [4.0151, 4.6657, 11.3688], [-4.1167, 21.4677, 11.7455], [0.0403, 2.5174, 11.8155], [-7.5669, 15.0058, 11.8602], [-5.1074, 16.4219, 12.1056], [1.2914, 5.0059, 12.0577], [-7.3216, 17.5675, 13.7758], [4.3544, 5.0284, 14.1907], [-3.7595, 15.1565, 14.263], [-0.2678, 6.221, 14.0025], [-6.5137, 14.9159, 14.4037], [-0.6658, 3.5941, 14.3953], [5.2143, 11.4207, 9.8661], [1.8899, 14.2401, 9.9278], [2.8398, 11.9355, 11.3813], [4.5017, 14.1395, 11.7378], [-1.0853, 9.7255, 11.8326], [1.0271, 7.7605, 11.8375], [3.4657, 9.1723, 12.0955], [0.0876, 12.2683, 12.049], [1.3022, 10.3622, 13.7062], [3.2422, 12.3478, 14.1785], [4.7771, 7.8895, 14.2463], [-1.4563, 13.3949, 14.0894], [2.0201, 7.7648, 14.4585], [-1.5911, 10.6434, 14.4011], [4.0381, 18.6954, 9.8833], [0.6995, 21.4991, 9.9116], [1.6611, 19.2027, 11.383], [3.2242, 21.4831, 11.735], [-2.273, 16.9631, 11.8205], [-0.1431, 15.0193, 11.8466], [2.2836, 16.4478, 12.0836], [-1.097, 19.504, 12.0608], [0.1068, 17.5661, 13.7131], [2.0092, 19.5657, 14.1959], [3.6805, 15.2027, 14.1844], [-2.678, 20.5953, 14.0938], [0.8883, 14.9831, 14.4327], [-2.8064, 17.8245, 14.39], [2.8663, 25.9392, 9.8501], [9.1893, 14.2269, 9.8342], [10.2097, 11.918, 11.3509], [2.0168, 28.734, 11.8637], [6.2689, 9.6869, 11.828], [-1.3218, 22.2616, 11.8439], [1.1115, 23.6767, 12.0933], [7.439, 12.2262, 12.0506], [-1.0849, 24.793, 13.6936], [10.5445, 12.317, 14.1256], [2.3917, 22.3525, 14.2591], [5.9399, 13.3734, 14.1184], [-0.3785, 22.1968, 14.466], [5.8051, 10.5746, 14.4128], [-0.9599, 4.169, 9.8293], [-4.3145, 6.9775, 9.8932], [9.019, 19.1872, 11.345], [-1.8385, 7.0106, 11.736], [5.0771, 16.9184, 11.8231], [7.2312, 15.0041, 11.8617], [9.7107, 16.3168, 12.0606], [6.2746, 19.4541, 12.0706], [7.6162, 17.4795, 13.6683], [-3.0964, 5.2869, 14.0772], [12.674, 15.6506, 14.1472], [4.6807, 20.5845, 14.0645], [8.4292, 14.8485, 14.4259], [4.7796, 17.8204, 14.4303], [-2.1406, 11.4267, 9.8544], [-5.4919, 14.2415, 9.9162], [-4.5103, 11.9435, 11.3685], [-2.9626, 14.2349, 11.7532], [3.926, 24.2196, 11.8199], [6.0207, 22.2446, 11.8388], [-3.9043, 9.1657, 12.1041], [-7.2587, 12.2374, 12.0493], [-6.0901, 10.2624, 13.7292], [-4.1406, 12.3106, 14.1687], [-2.5468, 7.9779, 14.2776], [3.5727, 27.6804, 14.1409], [7.0231, 22.1213, 14.4315], [3.3635, 24.9906, 14.4083]]}}}}, "in a cell of 108 sites, which isn't used": {"effective formation energy, eV": {"r²SCAN": 0.89, "PBEsol": 0.95, "RPBE": 0.71}, "migration barrier, eV": {"along [11-2]": {"r²SCAN": 2.17, "PBEsol": 2.44, "RPBE": 1.99}, "across [11-2]": {"r²SCAN": 2.17, "PBEsol": 2.44, "RPBE": 1.99}}}, "for reference, copper's vacancy on (111), calculated alike": {"migration barrier, eV": {"r²SCAN": 0.74, "PBEsol": 0.75, "RPBE": 0.63}, "activation energy, with its formation, eV": {"r²SCAN": 1.61, "PBEsol": 1.68, "RPBE": 1.35}}, "doubts": ["No wider cell was run, for its cost.", "Some of these results are doubtful; see the notes after them."], "notes_on_the_results": {"doubts": ["Its lowest form, or one on its route, disturbs atoms half a cell apart, and so feels its own image. A larger cell could change its energies by more than in our tests. ", "From r²SCAN with 108 sites to r²SCAN with the 216 that are used, its barrier across [11-2] goes from 2.17 to 1.87 eV. That may come from the cell, or from a form or route that one search missed.", "The crystal distorts easily: one vacancy or antisite can shift half of the bulk cell's atoms by about 0.08 Å or more, so its defects' energies and entropies may depend on the cell more than most crystals' do.", "The perfect crystal is close to unstable: its cell's softest vibration, of 0.4 THz, goes to 0.8i THz when its lengths grow by 1%. So its harmonic entropies and prefactors, and the numbers of defects and rates that rest on them, may be off tenfold or more."]}, "run_times": ["r²SCAN relaxation of the crystal, and its stresses in each functional, in the DFT code (9 atoms): 95 s on 16 vCPUs (AMD EPYC).", "r²SCAN relaxation of the clean face in the DFT code (36 atoms): 16 s on 16 vCPUs (AMD EPYC).", "r²SCAN relaxation, 30 runs (107 to 216 atoms): 11 to 27 s each on one H100.", "r²SCAN single point, with a search for lower electronic states, in the DFT code, 48 runs (107 to 216 atoms): 21 to 60 s each on one H100.", "PBEsol single point, with a search for lower electronic states, in the DFT code, 49 runs (107 to 216 atoms): 12 to 30 s each on one H100.", "RPBE single point, with a search for lower electronic states, in the DFT code, 48 runs (107 to 216 atoms): 12 to 33 s each on one H100.", "r²SCAN vibrations in the DFT code, 2 runs (108 to 216 atoms): 266 to 736 s each on one H100.", "search for forms and paths on a learned potential, 2 runs (107 to 215 atoms): 2,591 to 6,984 s each on 16 vCPUs (AMD EPYC).", "r²SCAN single points on proposed structures in the DFT code, 16 runs (107 to 215 atoms): 17 to 43 s each on one H100.", "r²SCAN climbing-image elastic band in the DFT code, 8 runs (107 atoms): 773 to 2,984 s each on 16 vCPUs (AMD EPYC, Intel Xeon).", "r²SCAN climbing-image elastic band in the DFT code, 27 runs (107 to 215 atoms): 33 to 204 s each on one H100.", "r²SCAN vibrations, for some of the atoms, in the DFT code, 39 runs (107 to 215 atoms): 150 to 550 s each on one H100.", "r²SCAN vibrations, for some of the atoms, in the DFT code (107 atoms): 12,630 s on 16 vCPUs (Intel Xeon).", "r²SCAN single point, with a search for lower electronic states, in the DFT code, 7 runs (107 atoms): 573 to 1,547 s each on 16 vCPUs (Intel Xeon).", "RPBE single point, with a search for lower electronic states, in the DFT code, 7 runs (107 atoms): 101 to 1,028 s each on 16 vCPUs (AMD EPYC, Intel Xeon).", "PBEsol single point, with a search for lower electronic states, in the DFT code, 6 runs (107 atoms): 96 to 526 s each on 16 vCPUs (AMD EPYC, Intel Xeon).", "search for forms and paths on a learned potential (215 atoms): 4,271 s on 32 vCPUs (AMD EPYC).", "r²SCAN vibrations, for some of the atoms, in the DFT code, in which at least one calculation stopped for want of memory, 9 runs: 251 to 835 s each on 16 vCPUs (AMD EPYC, Intel Xeon).", "r²SCAN vibrations, for some of the atoms, in the DFT code, 6 runs (215 atoms): 8,924 to 13,843 s each on 32 vCPUs (AMD EPYC, Intel Xeon)."]}